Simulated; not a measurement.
{"material": "amorphous SiO₂/largely crystalline HfO₂ with an oxide layer of 50% Eu and 50% Nb", "family": "dipole layers between amorphous silica and largely crystalline hafnia", "design": {"dopant": "Eu", "codopant": "Nb", "share": 50}, "added_cations_1e14_per_cm2": {"Eu": 3.63, "Nb": 3.63}, "method": "Learned potentials made this structure. NEP89 quenched the two films, and PET-MAD relaxed them, and then, with every mass set to 25 u, melted the middle of the stack at 5000 K, held it at 3200 K for 4.5 ps, cooled it to 1400 K in 9 ps and then to 100 K, and relaxed it. r²SCAN in VASP at 420 eV (PAW, Γ point, dipole correction) then relaxed it for up to 12 steps, towards 0.12 eV/Å. Atoms tagged 0 stayed where the potentials put them, and those tagged 2 moved as one body. A threshold shift is the vacuum step of a blank, which is the same stack with a layer of HfO₂, less this stack's. The learned potential is poor for open 4f shells, so it melted Y in place of Eu, and only the DFT relaxation tells the two apart. There Eu is trivalent, with its 4f electrons held in the core, so their levels are left out of the gap. Our DFT code has no PAW file of Eu, Gd or Yb with 4f in the core, so VASP calculated these cells. The undoped ones are our DFT code's.", "check_against_measurements": "This method missed its check: for six elements, differences between mean shifts were 0.32 V off, where 0.25 was allowed and predicting no change gives 0.44. That supports a large change's direction, and not its size. The other quantities are unchecked. No measured shift was compared for Eu. No measured shift was compared for Nb.", "limits": "There is no silicon channel, gate metal or fixed charge, and the layer was put at the interface by hand. The potentials have no explicit long-range electrostatics. PET-MAD's energies favour large dipoles more than r²SCAN's do, so it probably exaggerates differences between layers. The slab's free faces can set its gap. The melt's height is fixed by an assumed volume for each oxide, which the added thickness mostly repeats.", "note": "This is one small glass. Its step scatters from glass to glass by 0.6 to 1.2 V, depending on the layer, so only the mean of many is a prediction. A state's shares are of its weight inside VASP's PAW spheres, and another division would give other shares.", "zero_of_the_shifts": "The blank only adds HfO₂ to HfO₂, which should shift nothing, yet its vacuum step lies 0.26 ± 0.05 V from that of the stack with no layer, for an unknown cause. So the zero of these shifts is unsure by about that much, and those from the blank were mostly more negative than the measured ones. This layer's mean shift is negative from the blank and positive from the stack with no layer, so the calculation doesn't show which way it moves a threshold.", "threshold_shift_of_all_cells_V": {"mean": -0.213, "standard_error": 0.067, "cells": 127, "mean_from_the_stack_with_no_layer": 0.052}, "r2SCAN": {"vacuum_step_hafnia_less_silica_eV": -2.831, "slab_gap_eV": 2.655, "highest_filled_state_shares": {"O": 0.93, "Si": 0.0, "Hf": 0.01, "Eu": 0.04, "Nb": 0.0}, "lowest_empty_state_shares": {"O": 0.14, "Si": 0.0, "Hf": 0.04, "Eu": 0.02, "Nb": 0.8}, "threshold_shift_V": 1.006, "largest_force_left_eV_per_angstrom": 0.419, "dopants": {"Eu": {"effective_coordination_number": 5.33, "oxygen_bond_angstrom": 2.315, "share_of_its_oxygens_on_Si": 0.43, "share_of_its_oxygens_on_Hf": 0.38}, "Nb": {"effective_coordination_number": 5.28, "oxygen_bond_angstrom": 1.992, "share_of_its_oxygens_on_Si": 0.1, "share_of_its_oxygens_on_Hf": 0.7}}, "Si_O_Si_bridges": 43, "oxygens_on_one_Si": 10, "O_O_bonds": 0}, "structure_from_the_learned_potentials": {"cell_angstrom": [10.5, 10.5, 30.0], "elements": "O Si O O O O O O Si Si O O O Si O O O Si O O Si O O O Si Si O Si Si Si Si O O O O O O Si Si O Si O Si O O O O O Si Si O O O Si O O O Si O O Si O Si O O Si Si O O O O O Hf O O O Hf O O O O O O O O O Hf O Hf O O O O O O O Hf O O O O O Hf O Hf O O O Hf O Hf Hf Hf O O O Hf O Hf Hf O O O Hf Hf O Hf O Hf O O Hf O O O Hf O Hf Hf Hf O Hf O O O Eu O Eu Eu O Nb O O O O O Nb O O O Eu O O Nb O O O Nb", "tags": "110000110001111101010001101100011000100010010101110001001001010101101000212111222211222212122122111221111212222212121111211221222122111112122111111111111111111111111111", "positions_angstrom": [[7.739, 2.837, 16.72], [1.764, 2.126, 9.859], [7.84, 9.416, 5.956], [8.157, 5.403, 7.745], [1.144, 0.239, 6.202], [3.814, 4.537, 5.943], [1.581, 7.876, 18.779], [6.772, 0.821, 9.966], [5.002, 1.686, 6.478], [2.759, 5.348, 6.905], [5.724, 2.92, 5.732], [9.388, 0.793, 11.734], [4.305, 10.283, 10.122], [10.326, 1.048, 10.48], [3.837, 2.613, 17.381], [6.343, 8.723, 10.529], [7.448, 3.324, 9.253], [8.798, 5.091, 11.845], [1.737, 1.59, 8.324], [0.049, 6.832, 15.441], [8.158, 5.497, 6.117], [0.932, 2.723, 6.004], [3.029, 6.828, 6.324], [9.119, 4.924, 10.231], [9.274, 8.139, 12.038], [9.995, 9.21, 9.008], [9.711, 8.632, 10.522], [0.319, 5.568, 16.483], [6.322, 9.556, 6.522], [4.019, 7.942, 6.94], [8.679, 4.283, 8.795], [5.43, 5.735, 10.198], [9.505, 6.557, 12.182], [1.177, 5.092, 6.804], [6.14, 9.698, 8.139], [0.122, 8.522, 5.959], [8.282, 0.699, 14.092], [4.744, 5.787, 8.802], [5.435, 4.437, 6.186], [9.903, 0.354, 9.057], [5.634, 5.583, 11.786], [5.652, 0.36, 5.861], [0.051, 3.935, 6.582], [3.89, 1.946, 12.564], [9.838, 3.474, 7.977], [5.334, 2.912, 10.494], [8.956, 8.503, 7.995], [1.491, 0.694, 10.757], [9.588, 0.25, 13.257], [6.264, 2.245, 9.383], [4.578, 7.365, 8.376], [5.369, 8.294, 6.108], [9.338, 4.465, 5.628], [6.197, 8.449, 12.11], [8.583, 6.984, 5.717], [2.973, 9.179, 6.849], [2.823, 3.136, 10.475], [1.333, 9.26, 6.806], [5.412, 1.902, 8.023], [4.483, 4.534, 12.26], [9.041, 8.372, 6.373], [5.502, 9.61, 12.988], [1.845, 1.586, 6.705], [7.165, 5.179, 12.051], [5.596, 4.886, 7.749], [4.118, 3.109, 11.524], [5.811, 10.007, 9.68], [3.397, 1.702, 6.295], [1.602, 4.119, 18.922], [3.217, 5.222, 8.488], [0.969, 8.95, 8.363], [6.674, 5.241, 5.488], [6.412, 7.796, 24.086], [7.436, 10.099, 17.395], [10.369, 6.058, 24.459], [9.239, 6.178, 20.7], [0.173, 0.838, 20.414], [9.302, 2.512, 20.843], [2.31, 9.554, 24.506], [5.115, 9.545, 24.456], [2.629, 4.298, 22.682], [10.41, 4.31, 22.496], [9.407, 0.759, 18.794], [6.957, 1.223, 19.517], [2.311, 6.048, 24.5], [7.885, 0.8, 22.695], [6.411, 0.797, 24.082], [7.557, 9.55, 24.512], [0.191, 4.228, 20.425], [10.416, 0.801, 22.499], [3.984, 9.435, 20.745], [10.361, 2.561, 24.45], [2.635, 0.799, 22.691], [6.772, 3.912, 19.11], [5.166, 7.791, 22.497], [7.888, 7.804, 22.701], [1.555, 10.249, 15.114], [7.987, 8.115, 15.673], [6.586, 6.044, 20.506], [5.158, 4.296, 22.49], [2.305, 2.553, 24.501], [10.464, 9.565, 16.191], [5.317, 0.606, 20.398], [1.243, 6.062, 20.449], [2.797, 2.608, 19.209], [10.418, 7.815, 22.506], [9.383, 8.423, 18.619], [7.882, 4.305, 22.689], [3.749, 6.048, 22.973], [7.552, 2.55, 24.501], [9.0, 6.054, 22.985], [1.161, 4.302, 24.079], [8.278, 2.468, 18.592], [5.164, 0.792, 22.495], [4.149, 4.558, 18.851], [5.114, 6.041, 24.451], [2.55, 6.016, 18.843], [4.222, 7.598, 18.63], [0.119, 7.871, 20.307], [5.434, 7.741, 20.358], [5.11, 2.549, 24.448], [6.851, 7.798, 18.746], [4.3, 0.44, 18.678], [1.167, 7.804, 24.089], [1.162, 0.802, 24.084], [1.383, 2.526, 20.791], [3.751, 9.549, 22.978], [7.557, 6.047, 24.51], [8.995, 2.554, 22.976], [4.03, 6.118, 20.856], [10.367, 9.562, 24.47], [3.746, 2.55, 22.971], [6.96, 5.785, 17.235], [9.332, 4.156, 18.919], [6.546, 9.48, 20.514], [8.058, 5.787, 18.967], [2.39, 9.419, 13.669], [6.407, 4.298, 24.078], [2.661, 9.558, 19.002], [9.004, 9.554, 22.99], [2.636, 7.801, 22.694], [5.311, 4.497, 20.445], [4.29, 2.519, 20.704], [9.249, 9.588, 20.857], [2.782, 9.798, 16.872], [9.261, 2.87, 14.74], [0.24, 1.055, 14.092], [6.76, 9.865, 14.946], [3.506, 10.436, 12.123], [10.447, 4.128, 15.939], [7.956, 9.748, 19.054], [4.603, 5.803, 16.42], [10.022, 9.171, 13.094], [1.279, 9.581, 20.565], [1.729, 0.913, 18.871], [0.216, 2.598, 10.201], [3.958, 0.887, 16.601], [7.752, 8.399, 12.589], [9.706, 6.207, 17.611], [5.414, 7.056, 12.423], [5.666, 3.962, 17.055], [9.246, 3.982, 12.92], [5.535, 1.017, 15.737], [5.532, 7.201, 17.116], [1.808, 5.786, 17.045], [5.294, 8.558, 15.978], [2.73, 1.348, 15.311], [9.551, 8.018, 16.546]]}, "structure_after_r2SCAN": {"cell_angstrom": [10.5, 10.5, 30.0], "elements": "O Si O O O O O O Si Si O O O Si O O O Si O O Si O O O Si Si O Si Si Si Si O O O O O O Si Si O Si O Si O O O O O Si Si O O O Si O O O Si O O Si O Si O O Si Si O O O O O Hf O O O Hf O O O O O O O O O Hf O Hf O O O O O O O Hf O O O O O Hf O Hf O O O Hf O Hf Hf Hf O O O Hf O Hf Hf O O O Hf Hf O Hf O Hf O O Hf O O O Hf O Hf Hf Hf O Hf O O O Eu O Eu Eu O Nb O O O O O Nb O O O Eu O O Nb O O O Nb", "tags": "110000110001111101010001101100011000100010010101110001001001010101101000212111222211222212122122111221111212222212121111211221222122111112122111111111111111111111111111", "positions_angstrom": [[7.961, 2.647, 16.524], [1.793, 2.15, 9.846], [7.84, 9.416, 5.956], [8.157, 5.403, 7.745], [1.144, 0.239, 6.202], [3.814, 4.537, 5.943], [1.866, 7.565, 18.667], [6.807, 0.815, 9.96], [5.002, 1.686, 6.478], [2.759, 5.348, 6.905], [5.724, 2.92, 5.732], [9.516, 0.738, 11.749], [4.368, 10.243, 10.204], [10.375, 1.053, 10.453], [3.958, 2.08, 17.058], [6.436, 8.693, 10.49], [7.448, 3.324, 9.253], [8.822, 5.038, 11.809], [1.737, 1.59, 8.324], [-0.063, 6.608, 15.282], [8.158, 5.497, 6.117], [0.932, 2.723, 6.004], [3.029, 6.828, 6.324], [9.145, 4.928, 10.208], [9.31, 8.074, 11.992], [9.995, 9.21, 9.008], [9.72, 8.592, 10.499], [0.464, 5.439, 16.326], [6.322, 9.556, 6.522], [4.019, 7.942, 6.94], [8.679, 4.283, 8.795], [5.447, 5.725, 10.193], [9.489, 6.504, 12.174], [1.177, 5.092, 6.804], [6.14, 9.698, 8.139], [0.122, 8.522, 5.959], [8.574, 0.614, 14.096], [4.744, 5.787, 8.802], [5.435, 4.437, 6.186], [9.903, 0.354, 9.057], [5.676, 5.534, 11.766], [5.652, 0.36, 5.861], [0.051, 3.935, 6.582], [3.869, 1.966, 12.555], [9.838, 3.474, 7.977], [5.351, 2.896, 10.496], [8.956, 8.503, 7.995], [1.53, 0.709, 10.732], [9.834, 0.129, 13.218], [6.273, 2.236, 9.375], [4.578, 7.365, 8.376], [5.369, 8.294, 6.108], [9.338, 4.465, 5.628], [6.247, 8.41, 12.054], [8.583, 6.984, 5.717], [2.973, 9.179, 6.849], [2.849, 3.167, 10.446], [1.333, 9.26, 6.806], [5.412, 1.902, 8.023], [4.509, 4.524, 12.26], [9.041, 8.372, 6.373], [5.551, 9.55, 12.958], [1.845, 1.586, 6.705], [7.192, 5.075, 12.037], [5.596, 4.886, 7.749], [4.129, 3.106, 11.508], [5.854, 9.994, 9.684], [3.397, 1.702, 6.295], [1.776, 3.889, 18.581], [3.217, 5.222, 8.488], [0.969, 8.95, 8.363], [6.674, 5.241, 5.488], [6.573, 7.497, 23.773], [7.939, 9.597, 17.052], [10.53, 5.759, 24.146], [9.411, 5.886, 20.464], [0.386, 0.598, 20.129], [9.444, 2.216, 20.56], [2.472, 9.255, 24.193], [5.276, 9.246, 24.142], [2.79, 4.0, 22.369], [10.571, 4.011, 22.183], [9.633, 0.533, 18.535], [7.124, 0.809, 19.136], [2.472, 5.749, 24.187], [8.046, 0.5, 22.382], [6.572, 0.498, 23.769], [7.718, 9.251, 24.199], [0.387, 3.962, 20.128], [10.577, 0.502, 22.186], [4.154, 9.138, 20.488], [10.522, 2.262, 24.137], [2.796, 0.5, 22.378], [6.937, 3.509, 18.962], [5.327, 7.492, 22.184], [8.049, 7.505, 22.388], [1.697, 9.708, 14.936], [7.63, 7.552, 15.615], [6.707, 5.712, 20.258], [5.319, 3.996, 22.176], [2.466, 2.254, 24.188], [10.382, 9.185, 15.823], [5.472, 0.279, 20.097], [1.421, 5.743, 20.193], [2.961, 2.364, 18.81], [10.579, 7.516, 22.193], [9.722, 8.23, 18.418], [8.043, 4.006, 22.376], [3.91, 5.749, 22.66], [7.713, 2.251, 24.188], [9.161, 5.755, 22.672], [1.322, 4.003, 23.766], [8.453, 2.189, 18.381], [5.325, 0.493, 22.181], [4.326, 4.214, 18.447], [5.275, 5.742, 24.138], [2.771, 5.749, 18.589], [4.542, 7.191, 18.314], [0.35, 7.556, 20.062], [5.625, 7.422, 20.052], [5.271, 2.25, 24.135], [7.192, 7.52, 18.549], [4.533, -0.036, 18.388], [1.328, 7.505, 23.776], [1.323, 0.503, 23.771], [1.551, 2.292, 20.465], [3.912, 9.25, 22.665], [7.718, 5.748, 24.197], [9.156, 2.255, 22.663], [4.165, 5.795, 20.523], [10.528, 9.263, 24.157], [3.906, 2.25, 22.658], [7.003, 5.414, 17.195], [9.506, 3.869, 18.667], [6.686, 9.172, 20.291], [8.179, 5.421, 18.8], [2.354, 8.835, 13.444], [6.568, 3.999, 23.764], [2.805, 9.308, 18.754], [9.165, 9.255, 22.677], [2.797, 7.502, 22.381], [5.425, 4.168, 20.116], [4.436, 2.209, 20.348], [9.387, 9.312, 20.583], [2.731, 9.408, 16.716], [9.484, 2.744, 14.627], [0.586, 0.791, 14.02], [7.025, 9.692, 14.736], [3.481, 10.369, 12.21], [10.714, 3.942, 15.885], [8.167, 9.454, 18.886], [4.987, 5.775, 15.8], [10.127, 9.036, 13.042], [1.409, 9.322, 20.313], [1.924, 0.648, 18.644], [0.241, 2.614, 10.204], [4.356, 0.286, 16.269], [7.803, 8.418, 12.599], [9.843, 6.009, 17.502], [5.517, 7.013, 12.413], [5.779, 3.595, 16.612], [9.34, 3.919, 12.834], [5.944, 0.988, 15.584], [5.869, 7.081, 16.694], [1.98, 5.749, 16.789], [5.315, 8.871, 16.094], [3.273, 0.521, 14.769], [9.393, 7.775, 16.449]]}, "run_times": ["melt and quench of 2 cells with the learned potential PET-MAD, 64 runs (168 atoms): 2,501 to 6,194 s each on 4 vCPUs (AMD EPYC, Intel Xeon).", "r²SCAN relaxation in VASP, 128 runs (168 atoms): 1,434 to 18,487 s each on 16 vCPUs (AMD EPYC, Intel Xeon).", "HSE06 single point in VASP, 4 runs (168 atoms): 1,682 to 2,807 s each on 16 vCPUs (AMD EPYC, Intel Xeon)."]}